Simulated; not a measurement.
{"formula": "MgZr2TiN", "space_group": "P4/mmm", "property": "magnetic ordering temperature, exchange couplings and magnons", "method": {"name": "r²SCAN linear response, with a classical Monte Carlo", "program": "The DFT code and UppASD 6.0.2"}, "notes": ["The spins are turned slightly, with all the electrons free to relax, and the energy is mapped on E = −Σ J e·e over pairs of unit vectors, so a positive J favours parallel spins.", "The Curie–Weiss temperature is much rougher than an ordering temperature, and can have the wrong sign where couplings compete.", "A coupling's neighbours are the number of such pairs that an atom of its first site has, on average.", "The remaining notes are on the crystal's structure and ground state.", "r²SCAN can give a metal moments that are too large, or that the real one lacks, and can choose the wrong order."], "caution": "Some of these results are doubtful; see the notes after them.", "structure": {"cell": {"a": 4.581, "c": 4.097}, "sites": [["Mg", "1a", 0, 0, 0], ["Zr", "2e", 0, 0.5, 0.5], ["Ti", "1c", 0.5, 0.5, 0], ["N", "1d", 0.5, 0.5, 0.5]], "relaxed_in": "r²SCAN", "starting_structure": "a calculated one from the Alexandria database"}, "values": {"neel_temperature_K": 70, "mean_field_temperature_K": 126, "curie_weiss_temperature_K": 94, "model_keeps_the_order": true, "magnon_bandwidth_meV": 154, "fastest_magnon_speed_km_per_s": 21, "slowest_magnon_speed_km_per_s": 6.5, "mean_spins_with_what_they_induce_μB": {"Ti": 0.77}, "chief_couplings": [{"pair": "Ti–Ti", "distance_Å": 4.1, "neighbours": 2, "spins": "parallel", "J_meV": 12.4}, {"pair": "Ti–Ti", "distance_Å": 4.58, "neighbours": 4, "spins": "opposed", "J_meV": -1.8}, {"pair": "Ti–Ti", "distance_Å": 6.15, "neighbours": 8, "spins": "opposed", "J_meV": 0.6}, {"pair": "Ti–Ti", "distance_Å": 6.48, "neighbours": 4, "spins": "parallel", "J_meV": 0.32}, {"pair": "Ti–Ti", "distance_Å": 8.19, "neighbours": 2, "spins": "parallel", "J_meV": 0.9}, {"pair": "Ti–Ti", "distance_Å": 9.39, "neighbours": 8, "spins": "opposed", "J_meV": -0.26}]}, "ground_state": {"method": "r²SCAN", "program": "dft", "energy_above_hull_meV_per_atom": 55, "magnetic_order": "antiferromagnetic"}, "notes_on_the_results": {"notes": ["In this calculation it is a metal.", "All of one atom's couplings add up to: Ti +32.7 meV. In such a sum each counts as positive where it favours this order. The model fades them out between 12 and 24 Å, and each sum is of the faded ones, though the chief couplings are given whole. In the model, parallel spins lie 4.1 meV per spin above this order, with the structure held.", "In the model this order is stable against every small turn, so no spiral, canting or other order lies lower.", "Moments this small change their size as they turn, which the model leaves out, so the temperatures may be wrong by a factor of two or more.", "The magnons are from linear spin-wave theory without anisotropy. The higher magnons would be broadened by the electrons' spin flips. The model holds these small moments at a fixed size, so its magnons may be far off.", "The response is on a k-mesh of 512 points, with a smearing of 0.1 eV.", "A metal's distant couplings converge slowly. In our test on 142 metals of up to 16 atoms, by the force theorem, a k-mesh 1.5 times as fine, with the couplings faded out by 36 Å, changed the mean-field temperature by a median 1%. It changed those stiffnesses and magnon speeds that we would give as values by a median 3%, and one in ten by over 14%, and it reversed the order's stability against small turns in 9 of the metals."]}, "run_times": {"this_property": ["r²SCAN single point (10 atoms, 90 k-points, spin-polarised, light settings): 10 s on 4 vCPUs (AMD EPYC).", "r²SCAN single point with exchange couplings (10 atoms, 512 k-points, spin-polarised): 7.8 min on 8 vCPUs (Intel Xeon).", "UppASD, classical Heisenberg Monte Carlo temperature scan with the model's ground state and spin waves (2 spins and 674 couplings per cell, supercells of some thousands of spins): 6.0 min on 2 vCPUs (AMD EPYC).", "Together these used 75 vCPU-minutes."]}}